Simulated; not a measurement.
{"formula": "Gd2SiO4Te", "space_group": "Pbcm", "property": "relaxed structure and formation energy", "method": {"name": "r²SCAN", "program": "dft", "known_error": "On oxides and halides in our tests, it missed measured formation enthalpies by 0.07 eV per atom and volumes by 1% on average. Its competing phases and elements may have used any of our builds. Put on one zero, their energies agreed within 0.13 meV per atom in nine of ten, but about one magnetic run in fifty ended in another state."}, "notes": ["A learned potential took the relaxation's first steps, and DFT finished it. No distortion of lower symmetry was looked for, except any that an order of spins or orbitals brings, so the crystal may be unstable against one.", "The values with spin–orbit coupling rest on a further run, with no atom moved and the spins started along c. All the others leave it out.", "The hull is built from a list of measured and predicted phases of these elements, in the same method. Most of those were relaxed by a learned potential and then loosely by DFT, which in a few left the potential's cell as it was.", "A label such as Gd1 counts that element's sites, in the structure's order.", "Our list of phases has no other structure of this formula, so none was compared.", "The gap in r²SCAN is typically 20 to 30% too narrow, by our tests.", "With spin–orbit coupling a gap in r²SCAN is usually too narrow, so it needn't be nearer the real one than the gap without.", "r²SCAN can choose the wrong magnetic order, or give one to a crystal that really has none."], "caution": "Some of these results are doubtful; see the notes after them.", "values": {"formation_energy_eV_per_atom": -3.126, "energy_above_hull_meV_per_atom": 0, "cohesive_energy_eV_per_atom": 6.42, "band_gap_eV": 1.73, "gap_is_direct": true, "least_direct_gap_eV": 1.73, "density_g_per_cm3": 7.29, "volume_Å3_per_atom": 15.21, "magnetic_order": "antiferromagnetic", "kind_of_order_is_decided_in_this_method": true, "net_moment_μB_per_formula_unit": 0.0, "formation_energy_with_spin_orbit_eV_per_atom": -3.123, "band_gap_with_spin_orbit_eV": 1.49, "dimensions_of_bonding": 3, "is_polar": false, "nearest_neighbours_Å": {"Si–O": 1.63, "Gd–O": 2.43, "Gd–Te": 3.12}, "neighbours": {"Gd1": "6 O (2 at 2.43, 2 at 2.46 and 2 at 2.48 Å), 2 Si at 3.08 and 3.11 Å and 4 Te (2 at 3.26 and 2 at 3.67 Å)", "Gd2": "6 O (2 at 2.43, 2 at 2.44 and 2 at 2.61 Å), 3 Te (1 at 3.12, 1 at 3.23 and 1 at 3.32 Å) and 2 Si at 3.17 Å", "Si": "4 O (2 at 1.63 and 2 at 1.65 Å) [SiO₄ tetrahedron, angles 104 to 120°]", "O1": "1 Si at 1.63 Å and 3 Gd (1 at 2.43, 1 at 2.48 and 1 at 2.61 Å)", "O2": "1 Si at 1.65 Å and 3 Gd (1 at 2.43, 1 at 2.44 and 1 at 2.46 Å)", "Te": "7 Gd at 3.12 to 3.67 Å"}, "shortest_distances_of_other_pairs_Å": {"Gd–Gd": 3.8, "Si–Si": 3.8}, "lowest_mixture_of_other_formulas": [{"formula": "Gd2O2Te", "space_group": "I4/mmm", "share_of_atoms": 0.625, "formation_energy_eV_per_atom": -3.189, "structure_is_from": "the Materials Project"}, {"formula": "SiO2", "space_group": "P3_221", "share_of_atoms": 0.375, "formation_energy_eV_per_atom": -3.021, "structure_is_from": "the Materials Project"}], "energy_above_that_mixture_meV_per_atom": 0}, "measured": ["Measured at 153 K: a = 6.170 Å, b = 7.057 Å and c = 11.058 Å (Zeitschrift für Kristallographie - New Crystal Structures 216, 487, 2001; COD 8101146). The relaxed volume is 1.1% larger. In the measured cell, the relaxed fractional coordinates put every atom within 0.02 Å of its measured place.", "Measured: volume 15.05 Å³/atom (153 K, diffraction)."], "structure": {"cell": {"a": 6.189, "b": 7.077, "c": 11.11}, "sites": [["Gd", "4c", 0.1109, 0.25, 0], ["Gd", "4d", 0.3889, 0.5345, 0.25], ["Si", "4c", 0.6127, 0.25, 0], ["O", "8e", 0.2296, 0.5736, 0.034], ["O", "8e", 0.4483, 0.2342, 0.6164], ["Te", "4d", 0.0943, 0.911, 0.25]], "relaxed_in": "r²SCAN", "before_relaxation": {"source": "a measured one from the Crystallography Open Database", "space_group": "Pbcm", "cell": {"a": 6.17, "b": 7.057, "c": 11.058}, "sites": [["Gd", "4c", 0.1106, 0.25, 0], ["Gd", "4d", 0.3874, 0.534, 0.25], ["Si", "4c", 0.6129, 0.25, 0], ["O", "8e", 0.2282, 0.5736, 0.0342], ["O", "8e", 0.4481, 0.2335, 0.6173], ["Te", "4d", 0.095, 0.9109, 0.25]]}}, "notes_on_the_results": {"notes": ["Through its 6 O and 4 Te, Gd1 shares faces with 6 Gd, edges with 4 Gd and 2 Si, and corners with 8 Gd and 2 Si. Through its 6 O and 3 Te, Gd2 shares faces with 6 Gd, edges with 2 Gd and 2 Si, and corners with 8 Gd and 2 Si. Through its 4 O, Si shares edges with 4 Gd, and corners with 4 Gd.", "The formation energy is relative to ferromagnetic hcp Gd, diamond Si, O₂ molecules and trigonal Te.", "The relaxed crystal is itself among the listed phases, one from the Materials Project, and the Materials Project or the COD lists a sample in its space group.", "The band gap is direct, at Γ. The conduction bands are as low at a point near k = (0, 0.5, 0.32), to within 0.01 eV. Here k is in the reciprocal axes of the conventional cell.", "Its band edges weren't searched for again with spin–orbit coupling, so its gap with that may be too wide."]}, "run_times": {"relaxation_and_ground_state": ["The learned potential PET-OMat, first guess at the structure, which DFT may not use (32 atoms): 9 s on 4 vCPUs (Intel Xeon).", "r²SCAN single point, 9 runs (32 atoms, 24 k-points, spin-polarised): from 35 s to 73 s (both of those: light settings) on 4 vCPUs (AMD EPYC), summing to 7.3 min.", "r²SCAN single point, 37 runs (spin-polarised): from 12 s (32 atoms, 24 k-points, light settings) to 68 s (32 atoms, 90 k-points) on 16 vCPUs (AMD EPYC), summing to 14 min.", "r²SCAN relaxation (32 atoms, 24 k-points, spin-polarised, 5 steps): 35 s on 16 vCPUs (AMD EPYC).", "r²SCAN single point with band energies, 5 runs (32 atoms, spin-polarised): from 24 s (18 k-points, bands at 14 k-points) to 1.9 min (90 k-points, bands at 58 k-points) on 16 vCPUs (AMD EPYC), summing to 5.2 min.", "r²SCAN+SOC single point with band energies (32 atoms, 18 k-points, bands at 14 k-points): 93 s on 16 vCPUs (AMD EPYC).", "Together these used 6.2 vCPU-hours."]}}